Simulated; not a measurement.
{"material": "amorphous SiO₂/largely crystalline HfO₂ with an oxide layer of 75% Ta and 25% Pr", "family": "dipole layers between amorphous silica and largely crystalline hafnia", "design": {"dopant": "Pr", "codopant": "Ta", "share": 75}, "added_cations_1e14_per_cm2": {"Pr": 1.81, "Ta": 5.44}, "method": "Learned potentials made this structure. NEP89 quenched the two films, and PET-MAD relaxed them, and then, with every mass set to 25 u, melted the middle of the stack at 5000 K, held it at 3200 K for 4.5 ps, cooled it to 1400 K in 9 ps and then to 100 K, and relaxed it. r²SCAN in our DFT code at 500 eV (PAW, Γ point, dipole correction) then relaxed it for up to 12 steps, towards 0.12 eV/Å. Atoms tagged 0 stayed where the potentials put them, and those tagged 2 moved as one body. The undoped stacks' and crystalline oxides' values were calculated beforehand in our DFT code, with the same PAW files. A threshold shift is the vacuum step of a blank, which is the same stack with a layer of HfO₂, less this stack's. The learned potential is poor for open 4f shells, so it melted La in place of Pr, and only the DFT relaxation tells the two apart. There Pr is trivalent, with its 4f electrons held in the core, so their levels are left out of the gap.", "check_against_measurements": "This method missed its check: for six elements, differences between mean shifts were 0.32 V off, where 0.25 was allowed and predicting no change gives 0.44. That supports a large change's direction, and not its size. The other quantities are unchecked. No measured shift was compared for Pr.", "limits": "There is no silicon channel, gate metal or fixed charge, and the layer was put at the interface by hand. The potentials have no explicit long-range electrostatics. PET-MAD's energies favour large dipoles more than r²SCAN's do, so it probably exaggerates differences between layers. The slab's free faces can set its gap. The melt's height is fixed by an assumed volume for each oxide, which the added thickness mostly repeats.", "note": "This is one small glass. Its step scatters from glass to glass by 0.6 to 1.2 V, depending on the layer, so only the mean of many is a prediction. A state's shares are as our DFT code divides it among the atoms, and another division would give other shares.", "caution": "Some of these results are doubtful; see the notes after them.", "zero_of_the_shifts": "The blank only adds HfO₂ to HfO₂, which should shift nothing, yet its vacuum step lies 0.26 ± 0.05 V from that of the stack with no layer, for an unknown cause. So the zero of these shifts is unsure by about that much, and those from the blank were mostly more negative than the measured ones. This layer's mean shift is negative from the blank and positive from the stack with no layer, so the calculation doesn't show which way it moves a threshold.", "threshold_shift_of_all_cells_V": {"mean": -0.26, "standard_error": 0.074, "cells": 127, "mean_from_the_stack_with_no_layer": 0.009}, "r2SCAN": {"vacuum_step_hafnia_less_silica_eV": -1.063, "slab_gap_eV": 3.32, "highest_filled_state_shares": {"Si": 0.0, "O": 0.95, "Hf": 0.05, "Ta": 0.0, "Pr": 0.0}, "lowest_empty_state_shares": {"Si": 0.0, "O": 0.35, "Hf": 0.11, "Ta": 0.53, "Pr": 0.0}, "threshold_shift_V": -0.854, "largest_force_left_eV_per_angstrom": 0.095, "dopants": {"Pr": {"effective_coordination_number": 5.1, "oxygen_bond_angstrom": 2.403, "share_of_its_oxygens_on_Si": 0.3, "share_of_its_oxygens_on_Hf": 0.4}, "Ta": {"effective_coordination_number": 4.84, "oxygen_bond_angstrom": 1.921, "share_of_its_oxygens_on_Si": 0.08, "share_of_its_oxygens_on_Hf": 0.77}}, "Si_O_Si_bridges": 45, "oxygens_on_one_Si": 6, "O_O_bonds": 0}, "structure_from_the_learned_potentials": {"cell_angstrom": [10.5, 10.5, 29.0], "elements": "Si Si O O Si O Si O O O O O Si O O O Si O O O O Si O O Si O O O O O Si O O O O O O Si O O Si O O O Si O O O O O O Si O Si O O O Si O Si Si O Si Si Si Si Si O Si O Si O O O O Hf O Hf O O Hf O O Hf Hf Hf O Hf Hf O Hf O O O O O O O O Hf Hf O O O Hf Hf O Hf O O O O O Hf O O Hf Hf O O O Hf O O O O O Hf O O O Hf Hf O O O O Hf Hf Hf O O O O O Ta O Ta O O O O O O Ta Pr O O O Ta O O O O O Ta O Ta O Pr", "tags": "11101100101010010100111100111001100011101110011100100000011110100000011022212222111112112111122221212221221222112112221111211121112221221121212111111111111111111111111111", "positions_angstrom": [[9.739, 7.326, 11.313], [0.629, 4.49, 11.2], [9.395, 7.653, 9.769], [8.092, 8.083, 7.478], [0.207, 2.782, 8.772], [8.529, 7.586, 12.368], [3.524, 4.917, 7.504], [3.116, 3.634, 6.56], [2.039, 9.345, 10.085], [4.098, 6.416, 5.012], [4.24, 3.265, 11.103], [0.769, 2.7, 5.583], [1.507, 9.47, 11.626], [2.774, 8.664, 5.982], [2.64, 6.227, 7.145], [7.701, 1.589, 9.398], [5.498, 5.743, 5.644], [0.43, 4.118, 9.641], [1.29, 6.825, 5.056], [4.812, 10.078, 5.576], [6.606, 7.226, 9.974], [4.378, 4.724, 10.37], [10.22, 5.808, 11.39], [3.547, 0.794, 10.499], [6.309, 0.128, 5.77], [5.06, 5.32, 7.151], [7.269, 9.704, 10.442], [4.415, 5.927, 11.426], [3.349, 4.713, 9.096], [6.863, 2.955, 7.214], [2.055, 2.389, 6.539], [5.173, 1.984, 8.966], [2.619, 9.184, 12.731], [10.346, 6.828, 7.397], [1.585, 2.335, 8.097], [8.13, 5.674, 8.492], [0.772, 0.42, 11.991], [7.435, 0.776, 10.779], [6.014, 1.286, 11.382], [6.619, 6.899, 5.588], [10.224, 1.523, 11.42], [10.354, 1.604, 9.82], [7.629, 5.21, 11.24], [3.594, 10.123, 8.011], [2.75, 7.057, 5.751], [9.218, 4.819, 13.489], [5.832, 4.681, 9.581], [6.082, 8.459, 12.36], [6.418, 1.572, 5.011], [9.166, 7.465, 5.156], [8.701, 1.061, 11.747], [3.431, 10.082, 6.405], [10.021, 4.987, 5.646], [7.791, 7.989, 5.871], [2.642, 0.963, 6.041], [6.151, 4.342, 5.037], [6.517, 0.387, 7.355], [6.132, 8.571, 10.714], [0.425, 8.277, 11.818], [3.481, 9.926, 9.612], [4.746, 1.869, 10.527], [9.66, 3.036, 7.566], [7.052, 5.683, 9.76], [9.029, 7.041, 8.318], [10.364, 6.546, 5.786], [6.956, 3.012, 5.58], [6.589, 1.735, 8.241], [8.534, 3.008, 5.184], [9.867, 3.431, 5.991], [1.387, 2.366, 14.391], [7.288, 7.978, 13.346], [7.341, 9.453, 5.318], [6.042, 7.288, 23.983], [8.434, 9.037, 21.976], [3.234, 0.287, 23.93], [5.605, 3.093, 14.977], [5.713, 2.038, 22.172], [9.851, 0.284, 22.461], [6.041, 0.288, 23.983], [3.185, 9.039, 21.973], [8.5, 8.822, 16.48], [7.226, 7.104, 19.907], [4.379, 3.562, 20.18], [3.224, 1.851, 19.877], [8.518, 2.028, 16.346], [7.186, 9.037, 23.56], [2.486, 8.069, 18.011], [0.47, 3.764, 18.164], [4.6, 7.288, 22.456], [0.027, 3.067, 12.021], [8.271, 1.747, 19.877], [0.728, 5.747, 18.044], [8.411, 6.856, 16.52], [5.713, 5.537, 22.171], [3.184, 2.039, 21.974], [0.792, 0.284, 23.986], [3.184, 5.541, 21.974], [1.672, 7.641, 20.334], [8.482, 3.788, 23.935], [6.775, 5.785, 16.412], [1.938, 5.535, 23.561], [6.042, 3.789, 23.985], [0.462, 9.036, 22.173], [10.194, 8.803, 17.96], [7.187, 5.537, 23.561], [1.937, 2.035, 23.561], [9.223, 0.227, 16.504], [7.186, 2.037, 23.561], [0.792, 3.786, 23.989], [3.233, 3.787, 23.929], [1.325, 4.893, 14.489], [1.98, 0.084, 19.409], [8.434, 2.039, 21.977], [3.161, 8.972, 19.879], [3.848, 2.125, 14.981], [3.234, 7.288, 23.932], [9.85, 7.285, 22.461], [4.601, 3.788, 22.457], [4.318, 0.176, 20.462], [4.779, 9.278, 18.464], [6.904, 0.306, 19.793], [5.733, 3.526, 18.699], [0.462, 5.535, 22.174], [4.106, 4.719, 14.537], [6.548, 1.464, 15.785], [9.682, 6.817, 20.098], [0.461, 2.036, 22.176], [5.791, 0.426, 17.512], [1.474, 0.391, 16.668], [7.102, 9.274, 17.722], [0.794, 7.285, 23.986], [1.939, 9.034, 23.56], [9.85, 3.785, 22.462], [1.535, 2.682, 19.344], [8.483, 7.288, 23.936], [8.483, 0.286, 23.934], [4.552, 1.811, 18.267], [6.296, 8.834, 19.895], [4.601, 0.289, 22.458], [0.347, 0.296, 18.24], [5.712, 9.038, 22.17], [7.139, 3.723, 20.28], [8.434, 5.54, 21.976], [4.68, 7.675, 20.375], [7.712, 8.873, 14.597], [10.311, 3.49, 14.338], [2.037, 4.826, 11.8], [3.885, 8.31, 16.724], [5.348, 4.1, 16.795], [9.076, 2.103, 14.379], [9.637, 4.17, 19.814], [6.308, 3.44, 13.088], [4.699, 8.985, 10.118], [4.492, 10.05, 16.125], [7.418, 4.902, 13.088], [2.498, 0.143, 14.712], [2.214, 3.75, 16.978], [7.21, 5.088, 18.244], [9.672, 2.056, 18.174], [0.563, 7.339, 18.919], [7.34, 4.281, 15.204], [6.731, 6.507, 13.937], [7.165, 2.15, 18.062], [2.901, 8.062, 15.203], [5.222, 7.03, 16.595], [8.118, 5.418, 19.969], [9.737, 0.46, 20.219], [2.647, 3.691, 15.214], [9.959, 3.634, 16.227], [2.996, 6.496, 13.088]]}, "structure_after_r2SCAN": {"cell_angstrom": [10.5, 10.5, 29.0], "elements": "Si Si O O Si O Si O O O O O Si O O O Si O O O O Si O O Si O O O O O Si O O O O O O Si O O Si O O O Si O O O O O O Si O Si O O O Si O Si Si O Si Si Si Si Si O Si O Si O O O O Hf O Hf O O Hf O O Hf Hf Hf O Hf Hf O Hf O O O O O O O O Hf Hf O O O Hf Hf O Hf O O O O O Hf O O Hf Hf O O O Hf O O O O O Hf O O O Hf Hf O O O O Hf Hf Hf O O O O O Ta O Ta O O O O O O Ta Pr O O O Ta O O O O O Ta O Ta O Pr", "tags": "11101100101010010100111100111001100011101110011100100000011110100000011022212222111112112111122221212221221222112112221111211121112221221121212111111111111111111111111111", "positions_angstrom": [[9.766, 7.248, 11.307], [0.616, 4.404, 11.194], [9.42, 7.62, 9.774], [8.092, 8.083, 7.478], [0.196, 2.738, 8.764], [8.568, 7.534, 12.356], [3.524, 4.917, 7.504], [3.116, 3.634, 6.56], [2.045, 9.269, 10.045], [4.098, 6.416, 5.012], [4.245, 3.221, 11.086], [0.769, 2.7, 5.583], [1.528, 9.37, 11.59], [2.774, 8.664, 5.982], [2.64, 6.227, 7.145], [7.691, 1.582, 9.401], [5.498, 5.743, 5.644], [0.393, 4.069, 9.638], [1.29, 6.825, 5.056], [4.812, 10.078, 5.576], [6.596, 7.184, 9.97], [4.39, 4.681, 10.358], [10.218, 5.725, 11.398], [3.522, 0.759, 10.478], [6.309, 0.128, 5.77], [5.06, 5.32, 7.151], [7.277, 9.656, 10.402], [4.431, 5.876, 11.418], [3.353, 4.702, 9.092], [6.863, 2.955, 7.214], [2.055, 2.389, 6.539], [5.162, 1.963, 8.949], [2.666, 9.106, 12.668], [10.346, 6.828, 7.397], [1.585, 2.335, 8.097], [8.13, 5.674, 8.492], [0.761, 0.302, 11.935], [7.425, 0.723, 10.756], [5.989, 1.201, 11.351], [6.619, 6.899, 5.588], [10.226, 1.422, 11.38], [10.35, 1.534, 9.781], [7.655, 5.157, 11.21], [3.594, 10.123, 8.011], [2.75, 7.057, 5.751], [9.254, 4.662, 13.473], [5.84, 4.636, 9.565], [6.12, 8.418, 12.356], [6.418, 1.572, 5.011], [9.166, 7.465, 5.156], [8.698, 0.991, 11.716], [3.431, 10.082, 6.405], [10.021, 4.987, 5.646], [7.791, 7.989, 5.871], [2.642, 0.963, 6.041], [6.151, 4.342, 5.037], [6.517, 0.387, 7.355], [6.139, 8.532, 10.71], [0.488, 8.152, 11.817], [3.48, 9.884, 9.603], [4.734, 1.821, 10.505], [9.66, 3.036, 7.566], [7.054, 5.647, 9.753], [9.029, 7.041, 8.318], [10.364, 6.546, 5.786], [6.956, 3.012, 5.58], [6.589, 1.735, 8.241], [8.534, 3.008, 5.184], [9.867, 3.431, 5.991], [1.424, 2.18, 14.353], [7.311, 7.87, 13.329], [7.341, 9.453, 5.318], [6.098, 6.935, 23.872], [8.49, 8.684, 21.864], [3.29, -0.066, 23.819], [5.661, 2.891, 14.872], [5.769, 1.684, 22.061], [9.907, -0.069, 22.35], [6.097, -0.065, 23.872], [3.24, 8.685, 21.862], [8.604, 8.576, 16.47], [7.285, 6.789, 19.793], [4.408, 3.19, 20.074], [3.273, 1.455, 19.762], [8.556, 1.74, 16.254], [7.241, 8.684, 23.449], [2.507, 7.731, 17.898], [0.486, 3.46, 18.075], [4.656, 6.934, 22.345], [0.048, 2.954, 11.994], [8.301, 1.421, 19.789], [0.676, 5.453, 17.922], [8.437, 6.618, 16.482], [5.769, 5.184, 22.06], [3.24, 1.685, 21.863], [0.848, -0.069, 23.875], [3.24, 5.188, 21.863], [1.743, 7.238, 20.225], [8.538, 3.435, 23.824], [6.799, 5.562, 16.385], [1.993, 5.181, 23.45], [6.097, 3.435, 23.874], [0.518, 8.683, 22.062], [10.261, 8.562, 17.91], [7.243, 5.184, 23.45], [1.993, 1.682, 23.45], [9.305, -0.025, 16.378], [7.242, 1.683, 23.45], [0.848, 3.432, 23.878], [3.288, 3.434, 23.818], [1.35, 4.712, 14.475], [2.033, -0.317, 19.402], [8.49, 1.685, 21.866], [3.215, 8.579, 19.777], [3.897, 1.95, 14.873], [3.29, 6.935, 23.821], [9.905, 6.932, 22.35], [4.657, 3.435, 22.346], [4.393, -0.189, 20.339], [4.805, 8.973, 18.315], [6.967, -0.02, 19.799], [5.777, 3.199, 18.604], [0.518, 5.182, 22.063], [4.118, 4.557, 14.464], [6.584, 1.253, 15.652], [9.731, 6.506, 20.004], [0.517, 1.682, 22.065], [5.806, 0.132, 17.348], [1.568, 0.075, 16.624], [7.164, 9.043, 17.662], [0.849, 6.932, 23.875], [1.994, 8.681, 23.449], [9.906, 3.432, 22.351], [1.533, 2.106, 19.036], [8.539, 6.934, 23.824], [8.539, -0.067, 23.822], [4.576, 1.477, 18.157], [6.35, 8.537, 19.785], [4.657, -0.064, 22.347], [0.466, 0.109, 18.216], [5.768, 8.685, 22.059], [7.2, 3.394, 20.166], [8.49, 5.186, 21.865], [4.758, 7.328, 20.253], [7.745, 8.704, 14.616], [10.343, 3.312, 14.297], [2.035, 4.71, 11.77], [3.888, 8.061, 16.616], [5.384, 3.831, 16.719], [9.111, 1.924, 14.301], [9.74, 3.847, 19.776], [6.351, 3.309, 12.996], [4.709, 8.959, 10.11], [4.528, 9.795, 15.97], [7.453, 4.778, 13.051], [2.602, -0.025, 14.635], [2.268, 3.55, 16.937], [7.295, 4.751, 18.148], [9.654, 1.794, 18.087], [0.608, 7.046, 18.808], [7.341, 4.141, 15.109], [6.754, 6.386, 13.867], [7.165, 1.786, 17.972], [2.896, 7.849, 15.089], [5.209, 6.775, 16.488], [8.194, 5.113, 19.874], [9.791, 0.157, 20.124], [2.69, 3.512, 15.169], [9.971, 3.394, 16.191], [2.979, 6.33, 13.091]]}, "notes_on_the_results": {"known_limit": "Where our DFT code holds a lanthanide's 4f shell in the core, it uses pslibrary's PAW files with an added f projector. That projector was set by agreement with VASP, so a repeat in VASP isn't wholly independent. "}, "run_times": ["melt and quench of 2 cells with the learned potential PET-MAD, 64 runs (170 atoms): 3,091 to 5,997 s each on 4 vCPUs (AMD EPYC, Intel Xeon).", "r²SCAN relaxation in our DFT code, 128 runs (170 atoms): 136 to 836 s each on 16 vCPUs (AMD EPYC, Intel Xeon).", "HSE06 single point in our DFT code, 4 runs (170 atoms): 491 to 578 s each on 16 vCPUs (AMD EPYC)."]}